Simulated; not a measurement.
{"formula": "Fe3O2F4", "space_group": "C2/m", "property": "orbital make-up of the electronic states", "method": {"name": "r²SCAN+U (U = 2.5 eV on Fe), with Löwdin's projections of the states", "program": "our DFT code", "known_error": "In our tests on eleven compounds of Cr to Ni, VASP's U, which acts on other orbitals than our DFT code's, gave the d states 1 to 9 points more of the valence edge, in one made the lowest empty state another band's, and moved the d states' centre up by up to 0.4 eV and the anion's p down by up to 0.6 in the five where those were compared, while another choice of orbitals often changes a share by 10 to 60% of itself."}, "notes": ["Our DFT code projects the states on free atoms' orbitals, made orthogonal by Löwdin's method, and our own script averages over energy, so counts and shares are approximate.", "A shell's centre is the mean energy of the middle 80% of its filled states, over all its element's atoms, and its marks are the means around their 10% and 90% points. Its count includes its share of the bonds, so a formally empty shell has one too.", "What a shell has below the lowest energy that is counted, as in the 2s bands of N, O and F, is left out, so its count can be short.", "Energies are from the valence-band top, and states are counted down to −12 eV. A shell may have gaps between its marks, so its centre is a mean and needn't be a level. Weight in a distant band can pull a mark far out, and the centre too.", "The U lowers the filled states of the shell that it acts on and raises the empty ones, so these figures depend on its size.", "The shares of the highest filled and the lowest empty state are means over any states that are degenerate with them. Those within 0.3 eV can differ, since a flatter band nearby can outweigh that state.", "The rest of the states lies in shells that aren't named, such as most elements' outer s, or in no orbital, as between the atoms. Most metals' empty p shells aren't projected on, so their neighbours' counts and shares take in part of that weight.", "The remaining notes are on the crystal's structure and ground state.", "In our tests on five chlorides and bromides, the gap in r²SCAN with a U was up to 1.5 eV too narrow. We have tested no fluoride, whose gap may be several eV too narrow.", "r²SCAN+U can choose the wrong magnetic order, or give one to a crystal that really has none."], "caution": "The crystal's structure or ground state is in some doubt; see the notes after the results.", "structure": {"cell": {"a": 6.453, "b": 6.912, "c": 9.169, "beta": 90.58}, "sites": [["Fe", "2a", 0, 0, 0], ["Fe", "2d", 0, 0.5, 0.5], ["Fe", "4i", 0.0143, 0, 0.6558], ["Fe", "4i", 0.4687, 0, 0.8337], ["O", "4i", 0.175, 0, 0.832], ["O", "4i", 0.2043, 0, 0.496], ["F", "4g", 0, 0.2898, 0], ["F", "4i", 0.2161, 0, 0.1671], ["F", "8j", 0.0038, 0.2966, 0.3405]], "relaxed_in": "r²SCAN+U (U = 2.5 eV on Fe)", "starting_structure": "a calculated one from the Materials Project"}, "values": {"filled_shells": {"Fe 3d": {"electrons_per_atom": 5.8, "centre_eV": -5.85, "lower_mark_eV": -8.6, "upper_mark_eV": -1.7}, "O 2p": {"electrons_per_atom": 5.2, "centre_eV": -3.62, "lower_mark_eV": -7.0, "upper_mark_eV": -2.0}, "F 2p": {"electrons_per_atom": 5.7, "centre_eV": -5.81, "lower_mark_eV": -7.8, "upper_mark_eV": -3.9}}, "shares_within_0.3_eV_of_the_valence_band_top_percent": {"Fe 3d": 95, "F 2p": 4}, "shares_within_0.3_eV_of_the_conduction_band_bottom_percent": {"Fe 3d": 95, "F 2p": 3, "O 2p": 1, "the rest": 1}, "shares_of_the_highest_filled_state_percent": {"Fe 3d": 95, "F 2p": 4}, "shares_of_the_lowest_empty_state_percent": {"Fe 3d": 96, "F 2p": 3}, "other_spins_edge_below_the_valence_band_top_eV": 1.22, "other_spins_edge_above_the_conduction_band_bottom_eV": 0.09, "top_and_bottom_have_opposite_spins": false}, "ground_state": {"method": "r²SCAN+U", "program": "our DFT code", "energy_above_hull_meV_per_atom": 40, "magnetic_order": "ferrimagnetic"}, "notes_on_the_results": {"notes": ["The remaining notes are on the crystal's structure and ground state.", "The electrons with a U may settle in several states, and this is the lowest that a search found in this cell."]}, "run_times": {"this_property": ["Our DFT code, r²SCAN+U single point with density of states (18 atoms, 144 k-points, 864-point k-mesh for the density of states, spin-polarised): 1.8 min on 16 vCPUs (AMD EPYC)."]}}